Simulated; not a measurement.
{"formula": "C4H10BN3", "space_group": "P2_1/c", "property": "relaxed structure and formation energy", "method": {"name": "r²SCAN+rVV10", "program": "dft", "known_error": "On molecular and organic crystals with hydrogen in our tests, none with a Hubbard U, it put 14 formation energies 0.1 eV per atom below their measured enthalpies, and made volumes 5% too small, on average. Its competing phases and elements may have used any of our builds. Put on one zero, their energies agreed within 0.13 meV per atom in nine of ten, but about one magnetic run in fifty ended in another state."}, "notes": ["The hull is built from a list of measured and predicted phases of these elements, in the same method. Most of those were relaxed by a learned potential and then loosely by DFT, which in a few left the potential's cell as it was.", "The formation energy leaves out zero-point energy, which matters with so much hydrogen.", "The cohesive energy is relative to free atoms, and not to free molecules.", "An organic compound can lie far above the hull and still keep, since its bonds change only over high barriers.", "The groups are judged by their atoms' distances, and leave out bonds to metals.", "A label such as C1 counts that element's sites, in the structure's order.", "The formation energy is relative to graphite, H₂ molecules, α-rhombohedral B and N₂ molecules.", "Our list of phases has no other structure of this formula, so none was compared.", "In a crystal of molecules, the gap in r²SCAN+rVV10 was typically 35 to 45% narrower than by G₀W₀ in our tests."], "structure": {"cell": {"a": 11.248, "b": 4.449, "c": 12.396, "beta": 102.13}, "sites": [["C", "4e", 0.0591, 0.2228, 0.1187], ["C", "4e", 0.2443, 0.1578, 0.8767], ["C", "4e", 0.2444, 0.5118, 0.2095], ["C", "4e", 0.4141, 0.6918, 0.3591], ["H", "4e", 0.0296, 0.6947, 0.8723], ["H", "4e", 0.06, -0.0219, 0.1178], ["H", "4e", 0.0813, 0.1904, 0.5435], ["H", "4e", 0.2087, 0.6562, 0.0257], ["H", "4e", 0.2724, 0.1911, 0.9646], ["H", "4e", 0.3072, 0.5614, 0.6346], ["H", "4e", 0.3805, 0.5571, 0.0991], ["H", "4e", 0.4117, 0.6025, 0.8113], ["H", "4e", 0.4174, 0.7464, 0.4453], ["H", "4e", 0.4941, 0.5613, 0.3514], ["B", "4e", 0.2856, 0.6759, 0.11], ["N", "4e", 0.1499, 0.2169, 0.3137], ["N", "4e", 0.1512, 0.1738, 0.711], ["N", "4e", 0.3037, 0.5228, 0.317]], "relaxed_in": "r²SCAN+rVV10", "before_relaxation": {"source": "a measured one from the Crystallography Open Database", "space_group": "P2_1/c", "cell": {"a": 11.476, "b": 4.674, "c": 12.698, "beta": 100.46}, "sites": [["C", "4e", 0.0644, 0.2462, 0.1251], ["C", "4e", 0.2433, 0.145, 0.873], ["C", "4e", 0.2471, 0.5122, 0.2102], ["C", "4e", 0.4118, 0.6841, 0.3541], ["H", "4e", 0.003, 0.675, 0.8721], ["H", "4e", 0.057, 0.042, 0.125], ["H", "4e", 0.0796, 0.198, 0.5559], ["H", "4e", 0.2144, 0.647, 0.0376], ["H", "4e", 0.272, 0.167, 0.95], ["H", "4e", 0.3081, 0.609, 0.6295], ["H", "4e", 0.3714, 0.562, 0.0949], ["H", "4e", 0.4069, 0.641, 0.816], ["H", "4e", 0.4189, 0.736, 0.4296], ["H", "4e", 0.483, 0.567, 0.3557], ["B", "4e", 0.2871, 0.667, 0.1106], ["N", "4e", 0.1518, 0.2383, 0.3148], ["N", "4e", 0.1549, 0.1608, 0.7131], ["N", "4e", 0.3039, 0.5223, 0.3137]]}}, "values": {"formation_energy_eV_per_atom": -0.072, "energy_above_hull_meV_per_atom": 319, "cohesive_energy_eV_per_atom": 4.23, "band_gap_eV": 5.13, "gap_is_direct": false, "least_direct_gap_eV": 5.21, "density_g_per_cm3": 1.22, "volume_Å3_per_atom": 8.42, "magnetic_order": "none", "covalent_groups_of_non_metals_per_formula_unit": {"C4H10BN3": 1}, "dimensions_of_bonding": 0, "is_polar": false, "nearest_neighbours_Å": {"C–H": 1.08, "H–B": 1.21, "C–N": 1.3}, "neighbours": {"C1 and C4": "3 H at 1.09 Å and 1 N at 1.45 Å", "C2": "1 H at 1.08 Å and 2 N at 1.30 and 1.36 Å (N–C–N 111°)", "C3": "2 N at 1.34 and 1.36 Å (103° apart) and 1 B at 1.58 Å", "H1, H2, H3, H5, H8, H9 and H10": "1 C at 1.08 to 1.09 Å", "H4, H6 and H7": "1 B at 1.21 to 1.22 Å", "B": "3 H (1 at 1.21 and 2 at 1.22 Å) and 1 C at 1.58 Å", "N1": "1 C at 1.30 Å and 1 N at 1.37 Å (C–N–N 104°)", "N2": "2 C at 1.34 and 1.45 Å and 1 N at 1.37 Å", "N3": "3 C (2 at 1.36 and 1 at 1.45 Å)"}, "lowest_mixture_of_other_formulas": [{"formula": "NH3", "space_group": "P2_13", "share_of_atoms": 0.444, "formation_energy_eV_per_atom": -0.365, "structure_is_from": "the Materials Project"}, {"formula": "CH4", "space_group": "I-43m", "share_of_atoms": 0.278, "formation_energy_eV_per_atom": -0.258, "structure_is_from": "the Materials Project"}, {"formula": "C", "share_of_atoms": 0.167}, {"formula": "BN", "space_group": "P6_3/mmc", "share_of_atoms": 0.111, "formation_energy_eV_per_atom": -1.409, "structure_is_from": "the Materials Project"}], "energy_above_that_mixture_meV_per_atom": 319}, "measured": ["Measured at 203 K: a = 11.476 Å, b = 4.674 Å, c = 12.698 Å and β = 100.46° (Pan et al., Journal of the American Chemical Society, 2012; COD 4117740). The relaxed volume is 9.4% smaller. In the measured cell, the relaxed fractional coordinates put every atom but H within 0.15 Å of its measured place, and every H within 0.32 Å. A measured place of H is often rough, above all where it was found with X-rays, which hardly see H and put it too near the atom that it is bonded to.", "Measured: volume 9.30 Å³/atom (203 K, diffraction)."], "notes_on_the_results": {"notes": ["DFT reaches this structure both by itself and after a learned potential has taken the relaxation's first steps. No distortion of lower symmetry was looked for, except any that an order of spins or orbitals brings, so the crystal may be unstable against one.", "Its volume ends 9% smaller than in the measured structure from which it began. The calculation leaves out thermal and zero-point expansion.", "The strongest bonds, judged by their lengths, form separate C₄H₁₀BN₃ groups, and the shortest contact between those is H–H at 2.21 Å. Between atoms other than H it is C–N at 3.45 Å.", "The relaxed crystal is itself among the listed phases, and the Materials Project or the COD lists a sample in its space group.", "No moments survive from a start with parallel spins.", "The band gap is indirect, from a point near k = (0, 0.42, 0) to a point near k = (0.49, 0.15, −0.01). The least direct gap lies at a point near k = (0.38, 0.25, 0.03). Here k is in the reciprocal axes of the conventional cell."]}, "run_times": {"relaxation_and_ground_state": ["The learned potential PET-MAD, first guess at the structure, which DFT may not use (72 atoms): 20 s on 4 vCPUs (Intel Xeon).", "r²SCAN+rVV10 single point, 2 runs (72 atoms, 16 k-points, spin-polarised): 12 to 14 s each on 16 vCPUs (AMD EPYC).", "r²SCAN+rVV10 relaxation, 4 runs (72 atoms): from 19 s (70 k-points, 2 steps) to 30 s (12 k-points, 11 steps) on 16 vCPUs (AMD EPYC), summing to 1.7 min.", "r²SCAN+rVV10 single point with band energies, 3 runs (72 atoms, 18 k-points): from 14 s (bands at 30 k-points) to 23 s (bands at 68 k-points) on 16 vCPUs (AMD EPYC), summing to 54 s.", "Together these used 50 vCPU-minutes."]}}